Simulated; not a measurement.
{"material": "Tl(0001) on N-ended TaN(11−21) (ε-TaN structure)", "family": "metal films on conducting carbides and nitrides", "design": {"metal": "Tl(0001)", "substrate": "epsilon-TaN(11-21):N"}, "interface": "Tl(0001) on N-ended TaN(11−21) (ε-TaN structure)", "metal_structure": "hcp", "model": "A clean film on a clean face, at 0 K. It is strained to a common cell with at least six of its atoms to a layer, and never to a smaller one or a multiple of that, even where the two lattices match, so it usually meets the face at many different sites. The work of adhesion is the work to part them, or twice the metal's surface energy if that is less. The contact angle follows from it by the Young–Dupré equation.", "method": "r²SCAN+rVV10 with PAW at 450 eV, in the DFT code. The learned potential PET-MAD searched for the face's reconstruction and the film's placing, and DFT relaxed the lowest that it found, with the ceramic's lower half held and the film's outer layers rigid. There is no dipole correction. Each material's crystal and surface energy, and an insulator's band edges, were calculated once beforehand, and aren't among this design's timed runs.", "check_against_measurements": {"summary": "The work of adhesion was compared with published wetting, mostly read at second hand (Samsonov 1980, Xiao 1996, Nicholas 1998, Frage 2002, and others). Nearly all is of liquid drops, whose works were divided by 0.78, the median ratio of the liquids' measured tensions to the calculated surface energies. Only six pairs on these crystals were scored, too few for a verdict. Changes between Ag, Cu, Co and Ni on TiN were 0.89 J/m² off, against 1.68 for predicting none. The one change of substrate was 2.7 J/m² off, against a single doubtful angle for Co on ZrN, so the least change is supported only for a change of metal. On TiN and TiC, Ag, Cu, Co and Sn came out 0.5 to 1.2 J/m² too high. Pairs that reacted in the laboratory or were disputed were left out, though some are allowed here, such as Co on TiC. The angle was not scored, and the height is unchecked. Those six are all on the rock salt structure. Two that were found later, Cu on Mo₂C and Ag on Ti₂SnC, were missed by 0.1 and 0.2 J/m². The second was calculated to wet fully, so its value is just twice silver's surface energy. The other structures are unchecked, as are films of Sb, Bi and compounds.", "properties": {"work of adhesion": {"bar": "missed, with an error in a change of 1.30 J/m² where at most 0.45 was allowed, on 4 independent changes where 8 were needed", "least_change_taken_as_resolved": "1.5 J/m²"}}}, "warnings": ["This face's ending names its highest atoms, or an ionic crystal's highest cation, which needn't make up its whole outer plane."], "work_of_adhesion_J_per_m2": 0.94, "work_to_part_J_per_m2": 1.15, "work_to_part_before_sides_relax_J_per_m2": 1.38, "work_to_part_by_PET_MAD_J_per_m2": 0.78, "given_back_as_sides_relax_J_per_m2": {"film": 0.13, "ceramic": 0.1}, "contact_angle_degrees": 0, "metal_surface_energy_J_per_m2": 0.47, "ceramic_surface_energy_mean_of_both_faces_J_per_m2": 3.29, "first_layer_above_highest_ceramic_atom_angstrom": 2.04, "first_layer_to_nearest_ceramic_atom": {"Tl–Ta": {"least_angstrom": 3.01, "mean_angstrom": 3.24, "film_atoms": 10, "film_atoms_near_the_least": 7, "near_means_within_angstrom": 0.35}, "Tl–N": {"least_angstrom": 2.5, "mean_angstrom": 2.92, "film_atoms": 10, "film_atoms_near_the_least": 4, "near_means_within_angstrom": 0.35}}, "in_the_top_angstrom_of_a_cell_of_the_bare_face": "2 N and 1 Ta", "area_angstrom2": 105.0, "film_principal_strains": [0.0361, -0.0387], "angle_as_laid_between_film_shortest_in_plane_bond_and_face_shortest_repeat_degrees": 0.0, "k_mesh": [3, 2, 1], "crystals": ["TaN is indexed in P-62m, with a = 5.189 Å, c = 2.904 Å, as DFT relaxed it. It started from the Crystallography Open Database's entry 2106407, which PET-MAD relaxed first."], "structure_relaxed_by_PET_MAD": {"cell_angstrom": [[6.792, 5.886, 0.0], [-4.255, 11.772, 0.0], [0.0, 0.0, 30.438]], "elements": ["Ta", "Ta", "Ta", "N", "N", "N", "N", "N", "N", "N", "N", "N", "Ta", "Ta", "Ta", "Ta", "Ta", "Ta", "Ta", "Ta", "Ta", "N", "N", "N", "N", "N", "N", "N", "N", "N", "Ta", "Ta", "Ta", "Ta", "Ta", "Ta", "Ta", "Ta", "Ta", "N", "N", "N", "N", "N", "N", "N", "N", "N", "Ta", "Ta", "Ta", "Ta", "Ta", "Ta", "Ta", "Ta", "Ta", "N", "N", "N", "N", "N", "N", "N", "N", "N", "Ta", "Ta", "Ta", "Ta", "Ta", "Ta", "Ta", "Ta", "Ta", "N", "N", "N", "N", "N", "N", "N", "N", "N", "Ta", "Ta", "Ta", "Ta", "Ta", "Ta", "Tl", "Tl", "Tl", "Tl", "Tl", "Tl", "Tl", "Tl", "Tl", "Tl", "Tl", "Tl", "Tl", "Tl", "Tl", "Tl", "Tl", "Tl", "Tl", "Tl", "Tl", "Tl", "Tl", "Tl", "Tl", "Tl", "Tl", "Tl", "Tl", "Tl", "Tl", "Tl", "Tl", "Tl", "Tl", "Tl", "Tl", "Tl", "Tl", "Tl"], "positions_angstrom": [[0.019, 7.306, 13.675], [0.815, 13.185, 13.669], [5.944, 7.31, 13.704], [-2.977, 10.071, 13.576], [2.112, 4.194, 13.58], [2.972, 10.088, 13.59], [0.99, 14.919, 14.518], [-0.791, 3.194, 14.486], [0.173, 9.034, 14.529], [-0.543, 11.711, 13.29], [4.563, 5.873, 13.334], [-1.407, 5.91, 13.33], [0.96, 10.138, 13.136], [1.815, 16.024, 13.139], [0.11, 4.273, 13.136], [3.362, 11.995, 13.075], [-2.57, 11.994, 13.061], [2.539, 6.09, 13.076], [-2.036, 9.13, 12.132], [3.058, 3.228, 12.146], [3.906, 9.123, 12.145], [0.788, 5.955, 11.766], [1.638, 11.845, 11.761], [6.738, 5.952, 11.762], [-0.231, 9.792, 11.371], [0.602, 15.681, 11.38], [-1.087, 3.914, 11.383], [3.902, 13.331, 11.421], [-2.043, 13.321, 11.409], [3.064, 7.435, 11.419], [1.006, 7.995, 11.15], [1.844, 13.886, 11.15], [0.154, 2.114, 11.156], [-1.266, 6.033, 11.146], [-0.414, 11.909, 11.135], [4.689, 6.028, 11.146], [-3.396, 10.778, 10.223], [1.704, 4.892, 10.226], [2.552, 10.777, 10.226], [-0.616, 7.573, 9.768], [0.229, 13.459, 9.768], [5.33, 7.573, 9.768], [-1.631, 11.439, 9.424], [3.47, 5.553, 9.424], [4.315, 11.439, 9.424], [2.493, 15.014, 9.424], [0.802, 3.241, 9.424], [1.648, 9.128, 9.424], [-2.7, 7.691, 9.216], [-1.855, 13.577, 9.216], [3.246, 7.691, 9.216], [-0.436, 9.653, 9.216], [0.409, 15.539, 9.216], [-1.282, 3.767, 9.216], [0.267, 6.555, 8.24], [1.113, 12.441, 8.24], [6.214, 6.555, 8.24], [-2.008, 9.183, 7.776], [3.093, 3.297, 7.776], [3.938, 9.183, 7.776], [2.9, 13.083, 7.514], [1.209, 1.311, 7.514], [2.055, 7.197, 7.514], [0.223, 10.76, 7.514], [5.324, 4.874, 7.514], [-0.622, 4.874, 7.514], [2.683, 15.224, 7.27], [0.992, 3.452, 7.27], [1.837, 9.338, 7.27], [-1.865, 11.279, 7.268], [3.236, 5.393, 7.268], [4.081, 11.279, 7.268], [-1.084, 8.114, 6.273], [-0.238, 14.0, 6.273], [4.863, 8.114, 6.273], [-3.497, 10.895, 5.946], [1.604, 5.009, 5.946], [2.45, 10.895, 5.946], [0.676, 8.833, 5.5], [1.521, 14.719, 5.5], [-0.17, 2.947, 5.5], [-2.049, 6.472, 5.503], [-1.203, 12.358, 5.503], [3.898, 6.472, 5.503], [2.627, 12.909, 5.502], [0.936, 1.137, 5.502], [1.782, 7.023, 5.502], [0.432, 11.007, 5.502], [5.533, 5.121, 5.502], [-0.413, 5.121, 5.502], [5.805, 13.442, 16.755], [4.171, 10.178, 16.069], [9.197, 13.473, 15.821], [7.497, 10.565, 16.61], [3.711, 16.305, 16.299], [2.679, 13.233, 16.117], [7.007, 16.893, 16.435], [1.467, 18.797, 16.87], [6.602, 21.877, 16.35], [4.525, 19.527, 15.538], [7.774, 14.141, 19.195], [5.945, 11.152, 19.49], [4.369, 8.262, 19.442], [9.536, 11.184, 19.432], [5.595, 16.984, 19.442], [3.983, 14.099, 19.423], [9.255, 17.067, 19.246], [3.766, 19.896, 19.167], [2.023, 16.9, 19.466], [7.264, 19.865, 19.136], [5.628, 13.209, 22.18], [4.016, 10.266, 22.18], [9.196, 13.209, 22.18], [7.584, 10.266, 22.18], [3.673, 16.152, 22.18], [2.06, 13.209, 22.18], [7.24, 16.152, 22.18], [1.717, 19.095, 22.18], [6.897, 22.038, 22.18], [5.285, 19.095, 22.18], [7.355, 14.19, 24.938], [5.743, 11.247, 24.938], [4.131, 8.304, 24.938], [9.311, 11.247, 24.938], [5.399, 17.133, 24.938], [3.787, 14.19, 24.938], [8.967, 17.133, 24.938], [3.443, 20.076, 24.938], [1.831, 17.133, 24.938], [7.011, 20.076, 24.938]]}, "structure_relaxed_by_DFT": {"cell_angstrom": [[6.792, 5.886, 0.0], [-4.255, 11.772, 0.0], [0.0, 0.0, 30.438]], "elements": ["Ta", "Ta", "Ta", "N", "N", "N", "N", "N", "N", "N", "N", "N", "Ta", "Ta", "Ta", "Ta", "Ta", "Ta", "Ta", "Ta", "Ta", "N", "N", "N", "N", "N", "N", "N", "N", "N", "Ta", "Ta", "Ta", "Ta", "Ta", "Ta", "Ta", "Ta", "Ta", "N", "N", "N", "N", "N", "N", "N", "N", "N", "Ta", "Ta", "Ta", "Ta", "Ta", "Ta", "Ta", "Ta", "Ta", "N", "N", "N", "N", "N", "N", "N", "N", "N", "Ta", "Ta", "Ta", "Ta", "Ta", "Ta", "Ta", "Ta", "Ta", "N", "N", "N", "N", "N", "N", "N", "N", "N", "Ta", "Ta", "Ta", "Ta", "Ta", "Ta", "Tl", "Tl", "Tl", "Tl", "Tl", "Tl", "Tl", "Tl", "Tl", "Tl", "Tl", "Tl", "Tl", "Tl", "Tl", "Tl", "Tl", "Tl", "Tl", "Tl", "Tl", "Tl", "Tl", "Tl", "Tl", "Tl", "Tl", "Tl", "Tl", "Tl", "Tl", "Tl", "Tl", "Tl", "Tl", "Tl", "Tl", "Tl", "Tl", "Tl"], "positions_angstrom": [[-0.127, 7.268, 13.702], [0.683, 13.15, 13.704], [5.809, 7.276, 13.71], [-3.022, 10.16, 13.591], [2.083, 4.269, 13.589], [2.92, 10.166, 13.605], [0.439, 15.039, 14.07], [-1.286, 3.268, 14.063], [-0.418, 9.136, 14.058], [-0.572, 11.691, 13.201], [4.547, 5.826, 13.233], [-1.417, 5.831, 13.241], [0.935, 10.142, 13.055], [1.799, 16.02, 13.04], [0.088, 4.251, 13.058], [3.322, 12.053, 13.084], [-2.606, 12.064, 13.081], [2.488, 6.171, 13.088], [-1.978, 9.126, 12.253], [3.118, 3.232, 12.245], [3.959, 9.122, 12.254], [0.809, 5.964, 11.774], [1.654, 11.854, 11.767], [6.758, 5.97, 11.773], [-0.243, 9.787, 11.313], [0.6, 15.677, 11.314], [-1.095, 3.906, 11.319], [3.928, 13.363, 11.403], [-2.022, 13.36, 11.392], [3.082, 7.474, 11.4], [1.017, 7.987, 11.129], [1.86, 13.875, 11.13], [0.166, 2.106, 11.13], [-1.261, 6.038, 11.138], [-0.412, 11.922, 11.124], [4.689, 6.038, 11.135], [-3.408, 10.789, 10.216], [1.692, 4.903, 10.218], [2.537, 10.789, 10.216], [-0.616, 7.573, 9.768], [0.229, 13.459, 9.768], [5.33, 7.573, 9.768], [-1.631, 11.439, 9.424], [3.47, 5.553, 9.424], [4.315, 11.439, 9.424], [2.493, 15.014, 9.424], [0.802, 3.241, 9.424], [1.648, 9.128, 9.424], [-2.7, 7.691, 9.216], [-1.855, 13.577, 9.216], [3.246, 7.691, 9.216], [-0.436, 9.653, 9.216], [0.409, 15.539, 9.216], [-1.282, 3.767, 9.216], [0.267, 6.555, 8.24], [1.113, 12.441, 8.24], [6.214, 6.555, 8.24], [-2.008, 9.183, 7.776], [3.093, 3.297, 7.776], [3.938, 9.183, 7.776], [2.9, 13.083, 7.514], [1.209, 1.311, 7.514], [2.055, 7.197, 7.514], [0.223, 10.76, 7.514], [5.324, 4.874, 7.514], [-0.622, 4.874, 7.514], [2.683, 15.224, 7.27], [0.992, 3.452, 7.27], [1.837, 9.338, 7.27], [-1.865, 11.279, 7.268], [3.236, 5.393, 7.268], [4.081, 11.279, 7.268], [-1.084, 8.114, 6.273], [-0.238, 14.0, 6.273], [4.863, 8.114, 6.273], [-3.497, 10.895, 5.946], [1.604, 5.009, 5.946], [2.45, 10.895, 5.946], [0.676, 8.833, 5.5], [1.521, 14.719, 5.5], [-0.17, 2.947, 5.5], [-2.049, 6.472, 5.503], [-1.203, 12.358, 5.503], [3.898, 6.472, 5.503], [2.627, 12.909, 5.502], [0.936, 1.137, 5.502], [1.782, 7.023, 5.502], [0.432, 11.007, 5.502], [5.533, 5.121, 5.502], [-0.413, 5.121, 5.502], [5.931, 13.849, 16.592], [4.347, 10.544, 16.046], [9.372, 13.837, 15.626], [7.731, 10.989, 16.166], [3.74, 16.552, 16.247], [2.836, 13.527, 15.808], [7.241, 17.006, 16.221], [1.662, 19.258, 16.708], [6.782, 22.318, 16.099], [4.731, 19.71, 15.553], [7.782, 14.372, 19.028], [6.029, 11.316, 19.083], [4.323, 8.475, 19.112], [9.595, 11.405, 19.014], [5.668, 17.213, 19.074], [3.996, 14.271, 19.114], [9.27, 17.286, 18.935], [3.876, 20.168, 18.916], [2.014, 17.105, 19.15], [7.352, 20.026, 18.429], [5.682, 13.38, 21.73], [4.07, 10.437, 21.73], [9.25, 13.38, 21.73], [7.638, 10.437, 21.73], [3.726, 16.323, 21.73], [2.114, 13.38, 21.73], [7.294, 16.323, 21.73], [1.771, 19.266, 21.73], [6.951, 22.209, 21.73], [5.338, 19.266, 21.73], [7.409, 14.361, 24.488], [5.797, 11.418, 24.488], [4.185, 8.475, 24.488], [9.365, 11.418, 24.488], [5.453, 17.304, 24.488], [3.841, 14.361, 24.488], [9.021, 17.304, 24.488], [3.497, 20.247, 24.488], [1.885, 17.304, 24.488], [7.065, 20.247, 24.488]]}, "work_of_adhesion_is_capped": "The calculated work to part is larger than the metal's own work of cohesion, so the work of adhesion is the latter. The work to part is the interface's, and a margin of under about 0.1 J/m² doesn't settle which would break first.", "run_times": ["search of a film's placings with PET-MAD (130 atoms): 100 s on 16 vCPUs (AMD EPYC).", "r²SCAN+rVV10 relaxation of a slab, 5 runs (40 to 130 atoms): 75 to 794 s each on 16 vCPUs (AMD EPYC, Intel Xeon)."]}